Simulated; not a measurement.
{"material": "amorphous Ta₅₀Ti₄₀Bi₁₀ oxide", "nominal_atomic_percent": {"Bi": 3.12, "O": 68.75, "Ta": 15.62, "Ti": 12.5}, "how_its_cells_were_made": "The learned potential PET-MAD-S 1.6 cooled 6 melts of about 96 atoms (starting temperature 3700 to 4400 K) at 81 to 96 K/ps, with its pressure corrected to DFT's, to 45% of their starting temperature, and then to 300 K in a few ps. VASP, in r²SCAN+rVV10 without spin, then relaxed each glass's atoms and volume at 0 K. Springs kept the hot anions from pairing. So fast a quench leaves more disorder than a real glass has, and the composition may really crystallise or unmix.", "cell": "Number 3 of 6. One cell's values scatter about the glass's.", "atoms_in_the_cell": {"Bi": 3, "O": 66, "Ta": 15, "Ti": 12}, "structure": {"method": "A learned potential's quench, last relaxed in r²SCAN+rVV10 by our DFT code.", "cubic_cell_side_angstrom": 10.663, "positions_angstrom": {"Bi": [[1.98, 9.65, 9.88], [6.79, 1.35, 0.26], [6.14, 0.95, 4.59]], "O": [[9.45, 4.71, 8.06], [0.09, 1.04, 0.83], [5.05, 6.43, 5.38], [3.91, 5.63, 8.02], [6.34, 6.47, 9.15], [1.61, 2.92, 3.95], [9.73, 3.39, 0.06], [0.02, 7.15, 7.29], [3.79, 0.31, 8.03], [9.18, 9.52, 7.35], [8.63, 7.52, 2.76], [6.39, 5.03, 3.4], [9.64, 6.95, 0.41], [10.51, 9.07, 9.84], [1.42, 0.59, 3.03], [8.35, 2.38, 7.15], [4.16, 4.18, 5.5], [0.91, 3.91, 1.6], [10.48, 6.08, 4.83], [4.53, 6.85, 2.78], [8.72, 7.52, 8.92], [1.79, 7.43, 9.21], [6.76, 8.79, 4.17], [0.07, 0.92, 6.22], [7.62, 2.75, 4.54], [6.82, 9.98, 8.73], [2.6, 3.68, 9.9], [0.28, 2.54, 8.8], [2.87, 8.87, 1.91], [8.09, 0.31, 5.39], [2.46, 0.15, 5.4], [4.8, 1.53, 10.33], [4.68, 3.27, 8.21], [8.96, 0.84, 9.45], [1.7, 4.8, 5.62], [8.39, 10.4, 2.32], [7.94, 8.9, 0.23], [1.49, 5.02, 7.92], [0.29, 9.16, 2.75], [10.11, 3.67, 5.6], [3.84, 0.47, 3.35], [6.99, 7.61, 6.64], [9.38, 8.53, 5.12], [3.63, 6.47, 0.17], [9.79, 1.6, 3.58], [6.38, 7.27, 1.15], [6.6, 4.71, 6.94], [2.56, 1.98, 1.13], [4.31, 3.36, 3.04], [8.05, 5.15, 0.61], [9.42, 4.38, 2.85], [2.52, 2.47, 7.21], [5.87, 9.89, 6.22], [4.52, 8.06, 7.25], [3.82, 8.79, 4.44], [5.72, 1.85, 6.38], [6.94, 2.68, 1.85], [4.45, 8.95, 9.92], [0.67, 5.53, 10.25], [5.57, 9.49, 1.79], [1.98, 1.14, 9.54], [0.37, 6.26, 2.43], [7.19, 2.86, 9.37], [1.35, 9.7, 7.66], [2.62, 5.38, 3.39], [1.23, 8.53, 4.95]], "Ta": [[9.35, 1.91, 5.4], [5.03, 9.61, 8.22], [4.54, 5.16, 3.85], [1.01, 2.6, 0.03], [7.67, 6.84, 10.48], [5.68, 6.28, 7.38], [10.0, 5.12, 1.09], [0.93, 4.69, 3.72], [8.72, 9.69, 9.24], [2.94, 2.05, 2.91], [4.4, 7.89, 1.26], [7.31, 8.89, 2.26], [2.27, 9.66, 3.65], [9.16, 2.96, 8.82], [0.09, 5.24, 6.66]], "Ti": [[10.29, 0.31, 2.4], [0.19, 8.78, 6.47], [10.59, 7.14, 9.43], [1.86, 0.75, 6.88], [5.24, 8.3, 5.27], [7.87, 9.15, 5.98], [7.64, 3.79, 3.03], [3.6, 2.14, 9.19], [3.05, 4.18, 6.9], [2.55, 5.7, 9.56], [6.37, 3.0, 7.53], [10.23, 7.6, 3.56]]}}, "density": {"method": "The volume that VASP's r²SCAN+rVV10 gave after the learned potential's quench.", "known_error": "It was 4% from the measured density (root mean square) in 45 oxide glasses and dense films.", "g_per_cm3": 6.81}, "thermal_conductivity": {"method": "Calculated by the harmonic theory of Allen and Feldman, in r²SCAN+rVV10 without spin, by our plane-wave PAW DFT code. That relaxed the cell's atoms again at its volume, to 0.003 eV/Å, and found its force constants by perturbation theory, at 500 eV and Γ. They were interpolated to 4×4×4 wavevectors, with the long-ranged forces of the Born charges. A mode's diffusivity sums its couplings to the others by the heat flux, and we gave that sum's delta function a Gaussian's standard deviation of 1.2 meV, which is four spacings of the lower half of the modes. The modes have Bose–Einstein statistics, and the structure is frozen at every temperature. Anharmonicity, the long free paths of sound waves, any electrons' heat and a film's interfaces are left out.", "known_error": "It usually reads low, and it failed its check on films. For about 55 bulk oxide glasses at room temperature, it gave a median 0.8 of the measured value, and 0.65 to 1.1 for eight in ten. About a quarter of those were measured as diffusivities, which we multiplied by our own heat capacities. For 19 oxide and nitride films the median was 0.8 too, but that range was 0.5 to 1.6, and it predicted the changes between one laboratory's films no better than assuming none. In–Zn and In–Ga–Zn oxides read 0.45 to 0.75, and no oxide of Hf or Zr could be checked. Other temperatures are nearly unchecked, and the cold values can be much lower still, as Si₃N₄'s was at 100 K.", "at_300_k_w_per_m_k": 0.82, "along_x_y_and_z_at_300_k_w_per_m_k": [0.88, 0.793, 0.787], "by_temperature_w_per_m_k": {"100 K": 0.371, "150 K": 0.536, "200 K": 0.661, "250 K": 0.753, "300 K": 0.82, "400 K": 0.907, "500 K": 0.957, "600 K": 0.988}}, "dielectric_response": {"method": "Perturbation theory in r²SCAN+rVV10 by our DFT code, on a shifted 2×2×2 mesh, with the ions' part from the harmonic modes at Γ. One soft mode can dominate that part in a cell.", "known_error": "These weren't themselves checked against measurements. In 356 oxide cells both constants were a median 2% above those of a method in VASP, whose static constant erred by about 25% against measured oxides. That one was 1.6 to 1.8 times too high for five of nine films with much La or Zr, and only 0.4 to 0.6 of the four highest measured constants, those of Nb₂O₅, SrTa₂O₆, LaLuO₃ and a bismuth borate.", "electronic_dielectric_constant": 5.12, "static_dielectric_constant": 27.5, "mean_born_charges_e": {"Bi": 4.55, "O": -2.66, "Ta": 6.62, "Ti": 5.21}}, "run_times": ["r²SCAN+rVV10 relaxation, perturbation theory with a field and Allen–Feldman sums in our DFT code (96 atoms): 891 s on 16 vCPUs (Intel Xeon)."]}